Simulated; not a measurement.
{"material": "amorphous Al₀.₈Hf₀.₂O₁.₁₆N₀.₂₉ on GaN", "family": "amorphous insulators on GaN and silicon carbide", "design": {"channel": "GaN", "host": "Al", "guest": "Hf", "share": 0.2, "nitrogen": 0.2}, "what": "one periodic stack of amorphous Al₀.₈Hf₀.₂O₁.₁₆N₀.₂₉ and GaN(0001), with two interfaces", "formula": "Al40Ga120Hf10H18N136O65", "method": "Quenched from the melt with the learned potential PET-MAD, and partly relaxed in r²SCAN with the channel's inner planes held. The barriers use this stack's line-up, HSE06 edges for the channel, and dielectric-dependent PBE0 edges for the vibrating glass. The channel is two mirrored halves, whose backs are capped with hydrogen and face each other across a gap.", "check_against_measurements": {"summary": "Barriers for holes were compared with 18 photoemission values from three groups, mostly of simple oxides on GaN. A change of insulator within one group's values was 0.63 eV off, against 1.03 eV for predicting no change, but among the metal oxides alone it was hardly better than predicting no change. Barriers for electrons failed the same check (1.6 eV off, no better than no change), and oxynitrides, the interface's own dipole and the other properties are unchecked.", "properties": {"barrier for holes": {"bar": "missed, with an error in a change of 0.63 eV, where 0.5 was allowed and predicting no change gives 1.03", "least_change_taken_as_resolved": "0.65 eV"}}, "failed": {"barrier for electrons": "an error in a change of 1.63 eV, against a bar of 0.50 and 1.60 for predicting no change"}}, "known_limit": "Against 12 measured cases on GaN and SiC, ten of this method's conduction edges were within about 0.8 eV, as often high as low. MgO's was about 3 eV too low, and that of an oxide of Al and Ti 1.5 eV too high. So a change in the barrier for electrons between insulators was no better than predicting none.", "caveats": ["By our own rule, a cell is partly crystallised if its cations' strongest Bragg peak is over half a perfect crystal's. Glassy ones have 0.15 to 0.4 of it, and some lie between.", "The hybrid's gaps of these glasses can miss those of real films by about 2 eV either way. Silica's is 9.9 eV against a measured 8.9 (Afanas'ev and Stesmans, 2000), and MgO's barriers on GaN are 2.3 eV for holes and 0.1 for electrons, against a measured 1.2 and 2.8 (Supardan and colleagues, 2019)."], "against_photoemission": "This very pair wasn't compared. In the check's Al₂O₃ on GaN, the insulator's conduction edge over the channel's valence edge is 0.13 eV above the median of 3 series of measurements (whose values span 0.8 eV), and the barrier for holes is within 0.1 eV of the median of 2 series of measurements (whose values span 0.8 eV). Nitrogen moves the valence edge, and this design may miss by another amount.", "quench_ps": 13.8, "partly_crystallised": false, "strongest_bragg_peak_of_the_cations": 0.232, "barriers_ev": {"electrons": 2.681, "holes": -0.022}, "r2scan_gap_at_one_k_point_ev": 0.917, "largest_force_left_ev_angstrom": 0.032, "structure_from_learned_potential": {"lattice_angstrom": [[9.567, 5.524, 0.0], [-9.567, 5.524, 0.0], [0.0, 0.0, 45.265]], "sites_fractional": [["Ga", 0.006, 0.5022, 0.6189], ["Ga", 0.1777, 0.8392, 0.6154], ["Ga", 0.0117, 0.0107, 0.6162], ["Ga", 0.1729, 0.3358, 0.6195], ["Ga", 0.3376, 0.6738, 0.6218], ["Ga", 0.3427, 0.1767, 0.6191], ["Ga", 0.5072, 0.5055, 0.6184], ["Ga", 0.6764, 0.8324, 0.6203], ["Ga", 0.5043, 0.0108, 0.6181], ["Ga", 0.6755, 0.3443, 0.6202], ["Ga", 0.8532, 0.6763, 0.625], ["Ga", 0.8308, 0.1642, 0.619], ["N", 0.1727, 0.6675, 0.6048], ["N", 0.3411, 0.0102, 0.6034], ["N", 0.1778, 0.1751, 0.6037], ["N", 0.3394, 0.5074, 0.6059], ["N", 0.5088, 0.8405, 0.6082], ["N", 0.5094, 0.3406, 0.6051], ["N", 0.6796, 0.6688, 0.6072], ["N", 0.8372, 0.0011, 0.6049], ["N", 0.6727, 0.1768, 0.6056], ["N", 0.8409, 0.5085, 0.6061], ["N", 0.0081, 0.8402, 0.6056], ["N", 0.002, 0.3305, 0.6067], ["Ga", 0.1677, 0.6658, 0.5619], ["Ga", 0.3345, 0.002, 0.5612], ["Ga", 0.1687, 0.1682, 0.5614], ["Ga", 0.334, 0.5011, 0.5627], ["Ga", 0.5009, 0.8336, 0.5633], ["Ga", 0.5012, 0.334, 0.5622], ["Ga", 0.6693, 0.6669, 0.5632], ["Ga", 0.8332, 0.9999, 0.5619], ["Ga", 0.6677, 0.1687, 0.5622], ["Ga", 0.8339, 0.5017, 0.563], ["Ga", 0.9994, 0.8328, 0.5623], ["Ga", 0.0004, 0.3327, 0.5627], ["N", 0.0, 0.5, 0.5483], ["N", 0.1667, 0.8333, 0.5483], ["N", 0.0, 0.0, 0.5483], ["N", 0.1667, 0.3333, 0.5483], ["N", 0.3333, 0.6667, 0.5483], ["N", 0.3333, 0.1667, 0.5483], ["N", 0.5, 0.5, 0.5483], ["N", 0.6667, 0.8333, 0.5483], ["N", 0.5, 0.0, 0.5483], ["N", 0.6667, 0.3333, 0.5483], ["N", 0.8333, 0.6667, 0.5483], ["N", 0.8333, 0.1667, 0.5483], ["Ga", 0.0, 0.5, 0.5051], ["Ga", 0.1667, 0.8333, 0.5051], ["Ga", 0.0, 0.0, 0.5051], ["Ga", 0.1667, 0.3333, 0.5051], ["Ga", 0.3333, 0.6667, 0.5051], ["Ga", 0.3333, 0.1667, 0.5051], ["Ga", 0.5, 0.5, 0.5051], ["Ga", 0.6667, 0.8333, 0.5051], ["Ga", 0.5, 0.0, 0.5051], ["Ga", 0.6667, 0.3333, 0.5051], ["Ga", 0.8333, 0.6667, 0.5051], ["Ga", 0.8333, 0.1667, 0.5051], ["N", 0.1667, 0.6667, 0.491], ["N", 0.3333, 1.0, 0.491], ["N", 0.1667, 0.1667, 0.491], ["N", 0.3333, 0.5, 0.491], ["N", 0.5, 0.8333, 0.491], ["N", 0.5, 0.3333, 0.491], ["N", 0.6667, 0.6667, 0.491], ["N", 0.8333, 1.0, 0.491], ["N", 0.6667, 0.1667, 0.491], ["N", 0.8333, 0.5, 0.491], ["N", 0.0, 0.8333, 0.491], ["N", 1.0, 0.3333, 0.491], ["Ga", 0.1667, 0.6667, 0.4477], ["Ga", 0.3333, 1.0, 0.4477], ["Ga", 0.1667, 0.1667, 0.4477], ["Ga", 0.3333, 0.5, 0.4477], ["Ga", 0.5, 0.8333, 0.4477], ["Ga", 0.5, 0.3333, 0.4477], ["Ga", 0.6667, 0.6667, 0.4477], ["Ga", 0.8333, 1.0, 0.4477], ["Ga", 0.6667, 0.1667, 0.4477], ["Ga", 0.8333, 0.5, 0.4477], ["Ga", 0.0, 0.8333, 0.4477], ["Ga", 1.0, 0.3333, 0.4477], ["N", 0.0, 0.5, 0.4336], ["N", 0.1667, 0.8333, 0.4336], ["N", 0.0, 0.0, 0.4336], ["N", 0.1667, 0.3333, 0.4336], ["N", 0.3333, 0.6667, 0.4336], ["N", 0.3333, 0.1667, 0.4336], ["N", 0.5, 0.5, 0.4336], ["N", 0.6667, 0.8333, 0.4336], ["N", 0.5, 0.0, 0.4336], ["N", 0.6667, 0.3333, 0.4336], ["N", 0.8333, 0.6667, 0.4336], ["N", 0.8333, 0.1667, 0.4336], ["Ga", 0.0, 0.5, 0.3903], ["Ga", 0.1667, 0.8333, 0.3903], ["Ga", 0.0, 0.0, 0.3903], ["Ga", 0.1667, 0.3333, 0.3903], ["Ga", 0.3333, 0.6667, 0.3903], ["Ga", 0.3333, 0.1667, 0.3903], ["Ga", 0.5, 0.5, 0.3903], ["Ga", 0.6667, 0.8333, 0.3903], ["Ga", 0.5, 0.0, 0.3903], ["Ga", 0.6667, 0.3333, 0.3903], ["Ga", 0.8333, 0.6667, 0.3903], ["Ga", 0.8333, 0.1667, 0.3903], ["N", 0.1667, 0.6667, 0.3762], ["N", 0.3333, 1.0, 0.3762], ["N", 0.1667, 0.1667, 0.3762], ["N", 0.3333, 0.5, 0.3762], ["N", 0.5, 0.8333, 0.3762], ["N", 0.5, 0.3333, 0.3762], ["N", 0.6667, 0.6667, 0.3762], ["N", 0.8333, 1.0, 0.3762], ["N", 0.6667, 0.1667, 0.3762], ["N", 0.8333, 0.5, 0.3762], ["N", 0.0, 0.8333, 0.3762], ["N", 1.0, 0.3333, 0.3762], ["H", 0.3333, 1.0, 0.3537], ["H", 0.1667, 0.1667, 0.3537], ["H", 0.3333, 0.5, 0.3537], ["H", 0.5, 0.8333, 0.3537], ["H", 0.6667, 0.6667, 0.3537], ["H", 0.6667, 0.1667, 0.3537], ["H", 0.8333, 0.5, 0.3537], ["H", 0.0, 0.8333, 0.3537], ["H", 1.0, 0.3333, 0.3537], ["Ga", 0.9958, 0.4915, 0.9987], ["Ga", 0.155, 0.8234, 0.9998], ["Ga", 0.9966, 0.9986, 0.0033], ["Ga", 0.1609, 0.332, 0.0033], ["Ga", 0.3248, 0.6665, 0.0011], ["Ga", 0.3261, 0.1639, 0.0034], ["Ga", 0.4904, 0.4984, 0.0014], ["Ga", 0.6604, 0.829, 0.0002], ["Ga", 0.5018, 0.9999, 0.9993], ["Ga", 0.6501, 0.3257, 0.9935], ["Ga", 0.826, 0.6613, 0.0022], ["Ga", 0.8286, 0.1689, 0.0007], ["N", 0.1577, 0.6618, 0.0148], ["N", 0.3274, 0.9947, 0.0108], ["N", 0.164, 0.1654, 0.016], ["N", 0.3281, 0.5025, 0.015], ["N", 0.4954, 0.8316, 0.0143], ["N", 0.4922, 0.3316, 0.0135], ["N", 0.6596, 0.6628, 0.0148], ["N", 0.8265, 0.9978, 0.0133], ["N", 0.6597, 0.1681, 0.0139], ["N", 0.824, 0.49, 0.0109], ["N", 0.9939, 0.8278, 0.0156], ["N", 0.9948, 0.3302, 0.0159], ["Ga", 0.1651, 0.6654, 0.0576], ["Ga", 0.3329, 0.9984, 0.0572], ["Ga", 0.1665, 0.1669, 0.0589], ["Ga", 0.3332, 0.501, 0.058], ["Ga", 0.4997, 0.8332, 0.0575], ["Ga", 0.5011, 0.3339, 0.0573], ["Ga", 0.666, 0.6666, 0.0579], ["Ga", 0.8318, 0.0001, 0.0574], ["Ga", 0.6659, 0.1678, 0.0568], ["Ga", 0.8319, 0.4971, 0.056], ["Ga", 0.9995, 0.8321, 0.0582], ["Ga", 0.999, 0.3334, 0.0582], ["N", 0.0, 0.5, 0.0715], ["N", 0.1667, 0.8333, 0.0715], ["N", 0.0, 0.0, 0.0715], ["N", 0.1667, 0.3333, 0.0715], ["N", 0.3333, 0.6667, 0.0715], ["N", 0.3333, 0.1667, 0.0715], ["N", 0.5, 0.5, 0.0715], ["N", 0.6667, 0.8333, 0.0715], ["N", 0.5, 0.0, 0.0715], ["N", 0.6667, 0.3333, 0.0715], ["N", 0.8333, 0.6667, 0.0715], ["N", 0.8333, 0.1667, 0.0715], ["Ga", 0.0, 0.5, 0.1148], ["Ga", 0.1667, 0.8333, 0.1148], ["Ga", 0.0, 0.0, 0.1148], ["Ga", 0.1667, 0.3333, 0.1148], ["Ga", 0.3333, 0.6667, 0.1148], ["Ga", 0.3333, 0.1667, 0.1148], ["Ga", 0.5, 0.5, 0.1148], ["Ga", 0.6667, 0.8333, 0.1148], ["Ga", 0.5, 0.0, 0.1148], ["Ga", 0.6667, 0.3333, 0.1148], ["Ga", 0.8333, 0.6667, 0.1148], ["Ga", 0.8333, 0.1667, 0.1148], ["N", 0.1667, 0.6667, 0.1289], ["N", 0.3333, 1.0, 0.1289], ["N", 0.1667, 0.1667, 0.1289], ["N", 0.3333, 0.5, 0.1289], ["N", 0.5, 0.8333, 0.1289], ["N", 0.5, 0.3333, 0.1289], ["N", 0.6667, 0.6667, 0.1289], ["N", 0.8333, 1.0, 0.1289], ["N", 0.6667, 0.1667, 0.1289], ["N", 0.8333, 0.5, 0.1289], ["N", 0.0, 0.8333, 0.1289], ["N", 1.0, 0.3333, 0.1289], ["Ga", 0.1667, 0.6667, 0.1721], ["Ga", 0.3333, 1.0, 0.1721], ["Ga", 0.1667, 0.1667, 0.1721], ["Ga", 0.3333, 0.5, 0.1721], ["Ga", 0.5, 0.8333, 0.1721], ["Ga", 0.5, 0.3333, 0.1721], ["Ga", 0.6667, 0.6667, 0.1721], ["Ga", 0.8333, 1.0, 0.1721], ["Ga", 0.6667, 0.1667, 0.1721], ["Ga", 0.8333, 0.5, 0.1721], ["Ga", 0.0, 0.8333, 0.1721], ["Ga", 1.0, 0.3333, 0.1721], ["N", 0.0, 0.5, 0.1863], ["N", 0.1667, 0.8333, 0.1863], ["N", 0.0, 0.0, 0.1863], ["N", 0.1667, 0.3333, 0.1863], ["N", 0.3333, 0.6667, 0.1863], ["N", 0.3333, 0.1667, 0.1863], ["N", 0.5, 0.5, 0.1863], ["N", 0.6667, 0.8333, 0.1863], ["N", 0.5, 0.0, 0.1863], ["N", 0.6667, 0.3333, 0.1863], ["N", 0.8333, 0.6667, 0.1863], ["N", 0.8333, 0.1667, 0.1863], ["Ga", 0.0, 0.5, 0.2295], ["Ga", 0.1667, 0.8333, 0.2295], ["Ga", 0.0, 0.0, 0.2295], ["Ga", 0.1667, 0.3333, 0.2295], ["Ga", 0.3333, 0.6667, 0.2295], ["Ga", 0.3333, 0.1667, 0.2295], ["Ga", 0.5, 0.5, 0.2295], ["Ga", 0.6667, 0.8333, 0.2295], ["Ga", 0.5, 0.0, 0.2295], ["Ga", 0.6667, 0.3333, 0.2295], ["Ga", 0.8333, 0.6667, 0.2295], ["Ga", 0.8333, 0.1667, 0.2295], ["N", 0.1667, 0.6667, 0.2437], ["N", 0.3333, 1.0, 0.2437], ["N", 0.1667, 0.1667, 0.2437], ["N", 0.3333, 0.5, 0.2437], ["N", 0.5, 0.8333, 0.2437], ["N", 0.5, 0.3333, 0.2437], ["N", 0.6667, 0.6667, 0.2437], ["N", 0.8333, 1.0, 0.2437], ["N", 0.6667, 0.1667, 0.2437], ["N", 0.8333, 0.5, 0.2437], ["N", 0.0, 0.8333, 0.2437], ["N", 1.0, 0.3333, 0.2437], ["H", 0.3333, 1.0, 0.2662], ["H", 0.1667, 0.1667, 0.2662], ["H", 0.3333, 0.5, 0.2662], ["H", 0.5, 0.8333, 0.2662], ["H", 0.6667, 0.6667, 0.2662], ["H", 0.6667, 0.1667, 0.2662], ["H", 0.8333, 0.5, 0.2662], ["H", 0.0, 0.8333, 0.2662], ["H", 1.0, 0.3333, 0.2662], ["N", 0.9376, 0.6783, 0.864], ["O", 0.6948, 0.0744, 0.7146], ["Al", 0.3308, 0.0173, 0.6738], ["O", 0.1102, 0.0372, 0.7563], ["Al", 0.9801, 0.822, 0.9471], ["Al", 0.6483, 0.6477, 0.9451], ["Hf", 0.2731, 0.6966, 0.8668], ["O", 0.1317, 0.6312, 0.9033], ["O", 0.1971, 0.8491, 0.7524], ["O", 0.5005, 0.0541, 0.6585], ["Al", 0.3425, 0.4987, 0.6727], ["Al", 0.6012, 0.8942, 0.8824], ["N", 0.9284, 0.1526, 0.7543], ["Al", 0.0391, 0.341, 0.9376], ["Al", 0.8569, 0.008, 0.6715], ["O", 0.6925, 0.6472, 0.9079], ["Al", 0.0901, 0.6754, 0.74], ["Hf", 0.8658, 0.8051, 0.8788], ["N", 0.4308, 0.9725, 0.7902], ["Al", 0.5973, 0.4948, 0.887], ["O", 0.8887, 0.3637, 0.7134], ["Hf", 0.3695, 0.428, 0.7451], ["Al", 0.5076, 0.3497, 0.6759], ["N", 0.4339, 0.3857, 0.9044], ["Al", 0.0941, 0.8409, 0.8475], ["Hf", 0.1274, 0.2182, 0.7839], ["O", 0.1079, 0.6201, 0.7746], ["N", 0.662, 0.2161, 0.7553], ["O", 0.2393, 0.8704, 0.8703], ["Al", 0.5355, 0.6699, 0.8403], ["Al", 0.1829, 0.1669, 0.6773], ["O", 0.0279, 0.9867, 0.9647], ["O", 0.0869, 0.5086, 0.8518], ["O", 0.1643, 0.2142, 0.7137], ["O", 0.9973, 0.1756, 0.919], ["O", 0.1054, 0.7729, 0.9589], ["O", 0.9032, 0.1102, 0.8575], ["Al", 0.8106, 0.0174, 0.7813], ["Al", 0.3191, 0.3826, 0.939], ["O", 0.1813, 0.2512, 0.8695], ["O", 0.6539, 0.9044, 0.7622], ["O", 0.4843, 0.5041, 0.9597], ["Al", 0.5414, 0.9383, 0.8169], ["O", 0.9912, 0.4925, 0.6586], ["Al", 0.0174, 0.9041, 0.7876], ["O", 0.71, 0.0474, 0.9034], ["O", 0.897, 0.371, 0.7993], ["O", 0.6213, 0.7858, 0.9588], ["N", 0.2272, 0.4252, 0.7741], ["O", 0.7291, 0.8343, 0.6609], ["N", 0.4055, 0.2828, 0.7714], ["O", 0.8878, 0.9475, 0.7049], ["O", 0.3494, 0.5412, 0.7102], ["O", 0.5008, 0.3585, 0.7145], ["O", 0.4614, 0.7889, 0.9072], ["Al", 0.3411, 0.7051, 0.7062], ["Al", 0.8169, 0.2196, 0.7361], ["Al", 0.4885, 0.8188, 0.9444], ["N", 0.5925, 0.2826, 0.9534], ["Hf", 0.8608, 0.4843, 0.687], ["O", 0.4097, 0.0831, 0.7285], ["Al", 0.6387, 0.2867, 0.8501], ["O", 0.7274, 0.0657, 0.8095], ["Al", 0.2397, 0.8098, 0.791], ["O", 0.3449, 0.6524, 0.6622], ["O", 0.167, 0.3301, 0.9636], ["O", 0.3218, 0.7086, 0.9603], ["O", 0.5704, 0.5386, 0.8308], ["O", 0.4619, 0.8855, 0.7005], ["O", 0.2054, 0.3375, 0.66], ["Al", 0.5211, 0.2577, 0.743], ["O", 0.671, 0.7968, 0.8644], ["O", 0.8134, 0.6881, 0.9614], ["Al", 0.0692, 0.1284, 0.845], ["N", 0.5991, 0.3124, 0.8123], ["N", 0.1658, 0.9657, 0.696], ["O", 0.1676, 0.6897, 0.7048], ["O", 0.7019, 0.653, 0.7162], ["Al", 0.8787, 0.1818, 0.8898], ["Hf", 0.1131, 0.489, 0.8044], ["Al", 0.2951, 0.4094, 0.8828], ["N", 0.3507, 0.188, 0.6615], ["Al", 0.1561, 0.6545, 0.9415], ["O", 0.4499, 0.15, 0.8512], ["N", 0.8008, 0.2825, 0.8576], ["O", 0.9239, 0.6224, 0.7254], ["Al", 0.568, 0.4547, 0.796], ["N", 0.9027, 0.6981, 0.6672], ["O", 0.2733, 0.1889, 0.94], ["Al", 0.7906, 0.6369, 0.7464], ["O", 0.5273, 0.7663, 0.8097], ["O", 0.6922, 0.4179, 0.8781], ["O", 0.226, 0.8507, 0.6544], ["Hf", 0.9263, 0.4874, 0.8767], ["O", 0.9028, 0.3373, 0.9113], ["O", 0.6722, 0.3723, 0.6629], ["Al", 0.4131, 0.0092, 0.8741], ["N", 0.4875, 0.91, 0.8559], ["Al", 0.0071, 0.0778, 0.7296], ["Al", 0.0803, 0.081, 0.9293], ["Hf", 0.6754, 0.1696, 0.9351], ["O", 0.2528, 0.6977, 0.8205], ["O", 0.0435, 0.2722, 0.8175], ["O", 0.5452, 0.9893, 0.959], ["Hf", 0.3837, 0.1367, 0.8077], ["O", 0.2166, 0.1675, 0.817], ["O", 0.2227, 0.4387, 0.9159], ["O", 0.0225, 0.9525, 0.8539], ["O", 0.9468, 0.0093, 0.801], ["Al", 0.2233, 0.9975, 0.7336], ["O", 0.709, 0.4847, 0.7691], ["O", 0.0216, 0.0693, 0.6557], ["Hf", 0.5194, 0.9807, 0.7456], ["O", 0.4798, 0.11, 0.9075], ["N", 0.1511, 0.8919, 0.8094], ["O", 0.5283, 0.5765, 0.7692], ["Al", 0.7367, 0.3465, 0.7852], ["O", 0.8393, 0.2125, 0.9616], ["O", 0.3983, 0.7488, 0.7477], ["N", 0.9909, 0.9031, 0.9126], ["O", 0.7689, 0.0939, 0.6589], ["O", 0.877, 0.7756, 0.7695], ["O", 0.3757, 0.5767, 0.8621], ["Al", 0.4462, 0.2377, 0.9248], ["Al", 0.0918, 0.7859, 0.6818], ["Al", 0.5204, 0.7323, 0.771], ["O", 0.0465, 0.4928, 0.9591], ["Al", 0.6083, 0.0221, 0.6815], ["O", 0.4932, 0.4916, 0.6603], ["Al", 0.8634, 0.2121, 0.8294], ["Al", 0.7985, 0.7622, 0.6886]]}, "structure_after_r2scan": {"lattice_angstrom": [[9.567, 5.524, 0.0], [-9.567, 5.524, 0.0], [0.0, 0.0, 45.265]], "sites_fractional": [["Ga", 0.0045, 0.4999, 0.6194], ["Ga", 0.1767, 0.8367, 0.616], ["Ga", 0.01, 0.0083, 0.6164], ["Ga", 0.172, 0.3332, 0.62], ["Ga", 0.3363, 0.6704, 0.6224], ["Ga", 0.3412, 0.1738, 0.6196], ["Ga", 0.5054, 0.5028, 0.6191], ["Ga", 0.6752, 0.8299, 0.6209], ["Ga", 0.5034, 0.0085, 0.6188], ["Ga", 0.6744, 0.3426, 0.6207], ["Ga", 0.8523, 0.6744, 0.6257], ["Ga", 0.8295, 0.1614, 0.6197], ["N", 0.1718, 0.6652, 0.605], ["N", 0.3405, 0.0076, 0.6037], ["N", 0.1765, 0.1727, 0.6039], ["N", 0.3383, 0.5048, 0.6059], ["N", 0.5077, 0.8382, 0.6083], ["N", 0.5081, 0.3385, 0.6053], ["N", 0.6777, 0.6665, 0.6074], ["N", 0.8357, 0.9989, 0.605], ["N", 0.6719, 0.1747, 0.6059], ["N", 0.8398, 0.5066, 0.6063], ["N", 0.0073, 0.8382, 0.6059], ["N", 0.0009, 0.3282, 0.607], ["Ga", 0.1676, 0.6655, 0.5623], ["Ga", 0.3345, 0.0018, 0.5616], ["Ga", 0.1687, 0.1682, 0.5617], ["Ga", 0.3339, 0.5008, 0.563], ["Ga", 0.5008, 0.8333, 0.5636], ["Ga", 0.5011, 0.3339, 0.5625], ["Ga", 0.6691, 0.6664, 0.5636], ["Ga", 0.8329, 0.9997, 0.5622], ["Ga", 0.6676, 0.1686, 0.5626], ["Ga", 0.8337, 0.5017, 0.5633], ["Ga", 0.9994, 0.8326, 0.5626], ["Ga", 0.0002, 0.3324, 0.5631], ["N", 0.0, 0.5, 0.5483], ["N", 0.1667, 0.8333, 0.5483], ["N", 0.0, 0.0, 0.5483], ["N", 0.1667, 0.3333, 0.5483], ["N", 0.3333, 0.6667, 0.5483], ["N", 0.3333, 0.1667, 0.5483], ["N", 0.5, 0.5, 0.5483], ["N", 0.6667, 0.8333, 0.5483], ["N", 0.5, 0.0, 0.5483], ["N", 0.6667, 0.3333, 0.5483], ["N", 0.8333, 0.6667, 0.5483], ["N", 0.8333, 0.1667, 0.5483], ["Ga", 0.0, 0.5, 0.5051], ["Ga", 0.1667, 0.8333, 0.5051], ["Ga", 0.0, 0.0, 0.5051], ["Ga", 0.1667, 0.3333, 0.5051], ["Ga", 0.3333, 0.6667, 0.5051], ["Ga", 0.3333, 0.1667, 0.5051], ["Ga", 0.5, 0.5, 0.5051], ["Ga", 0.6667, 0.8333, 0.5051], ["Ga", 0.5, 0.0, 0.5051], ["Ga", 0.6667, 0.3333, 0.5051], ["Ga", 0.8333, 0.6667, 0.5051], ["Ga", 0.8333, 0.1667, 0.5051], ["N", 0.1667, 0.6667, 0.491], ["N", 0.3333, 1.0, 0.491], ["N", 0.1667, 0.1667, 0.491], ["N", 0.3333, 0.5, 0.491], ["N", 0.5, 0.8333, 0.491], ["N", 0.5, 0.3333, 0.491], ["N", 0.6667, 0.6667, 0.491], ["N", 0.8333, 1.0, 0.491], ["N", 0.6667, 0.1667, 0.491], ["N", 0.8333, 0.5, 0.491], ["N", 0.0, 0.8333, 0.491], ["N", 1.0, 0.3333, 0.491], ["Ga", 0.1667, 0.6667, 0.4477], ["Ga", 0.3333, 1.0, 0.4477], ["Ga", 0.1667, 0.1667, 0.4477], ["Ga", 0.3333, 0.5, 0.4477], ["Ga", 0.5, 0.8333, 0.4477], ["Ga", 0.5, 0.3333, 0.4477], ["Ga", 0.6667, 0.6667, 0.4477], ["Ga", 0.8333, 1.0, 0.4477], ["Ga", 0.6667, 0.1667, 0.4477], ["Ga", 0.8333, 0.5, 0.4477], ["Ga", 0.0, 0.8333, 0.4477], ["Ga", 1.0, 0.3333, 0.4477], ["N", 0.0, 0.5, 0.4336], ["N", 0.1667, 0.8333, 0.4336], ["N", 0.0, 0.0, 0.4336], ["N", 0.1667, 0.3333, 0.4336], ["N", 0.3333, 0.6667, 0.4336], ["N", 0.3333, 0.1667, 0.4336], ["N", 0.5, 0.5, 0.4336], ["N", 0.6667, 0.8333, 0.4336], ["N", 0.5, 0.0, 0.4336], ["N", 0.6667, 0.3333, 0.4336], ["N", 0.8333, 0.6667, 0.4336], ["N", 0.8333, 0.1667, 0.4336], ["Ga", 0.0, 0.5, 0.3903], ["Ga", 0.1667, 0.8333, 0.3903], ["Ga", 0.0, 0.0, 0.3903], ["Ga", 0.1667, 0.3333, 0.3903], ["Ga", 0.3333, 0.6667, 0.3903], ["Ga", 0.3333, 0.1667, 0.3903], ["Ga", 0.5, 0.5, 0.3903], ["Ga", 0.6667, 0.8333, 0.3903], ["Ga", 0.5, 0.0, 0.3903], ["Ga", 0.6667, 0.3333, 0.3903], ["Ga", 0.8333, 0.6667, 0.3903], ["Ga", 0.8333, 0.1667, 0.3903], ["N", 0.1667, 0.6667, 0.3762], ["N", 0.3333, 1.0, 0.3762], ["N", 0.1667, 0.1667, 0.3762], ["N", 0.3333, 0.5, 0.3762], ["N", 0.5, 0.8333, 0.3762], ["N", 0.5, 0.3333, 0.3762], ["N", 0.6667, 0.6667, 0.3762], ["N", 0.8333, 1.0, 0.3762], ["N", 0.6667, 0.1667, 0.3762], ["N", 0.8333, 0.5, 0.3762], ["N", 0.0, 0.8333, 0.3762], ["N", 1.0, 0.3333, 0.3762], ["H", 0.3333, 1.0, 0.3537], ["H", 0.1667, 0.1667, 0.3537], ["H", 0.3333, 0.5, 0.3537], ["H", 0.5, 0.8333, 0.3537], ["H", 0.6667, 0.6667, 0.3537], ["H", 0.6667, 0.1667, 0.3537], ["H", 0.8333, 0.5, 0.3537], ["H", 0.0, 0.8333, 0.3537], ["H", 1.0, 0.3333, 0.3537], ["Ga", 0.9954, 0.4911, 0.9988], ["Ga", 0.1543, 0.8234, 0.9994], ["Ga", 0.9967, 0.999, 0.0028], ["Ga", 0.1604, 0.3316, 0.0028], ["Ga", 0.3243, 0.6667, 0.0009], ["Ga", 0.3258, 0.1648, 0.0007], ["Ga", 0.4901, 0.4982, 0.0008], ["Ga", 0.6596, 0.8273, 0.9994], ["Ga", 0.502, 0.0001, 0.9988], ["Ga", 0.6496, 0.3258, 0.9935], ["Ga", 0.8249, 0.661, 0.0013], ["Ga", 0.8279, 0.1683, 0.0008], ["N", 0.1576, 0.6623, 0.0149], ["N", 0.3272, 0.9954, 0.0105], ["N", 0.1645, 0.1653, 0.0157], ["N", 0.3278, 0.5025, 0.0148], ["N", 0.4957, 0.8313, 0.0142], ["N", 0.4909, 0.3312, 0.0134], ["N", 0.6593, 0.6624, 0.0147], ["N", 0.8257, 0.9966, 0.0132], ["N", 0.6593, 0.1678, 0.014], ["N", 0.8247, 0.4912, 0.0111], ["N", 0.9929, 0.8274, 0.0153], ["N", 0.9948, 0.3301, 0.0161], ["Ga", 0.1651, 0.6656, 0.0574], ["Ga", 0.3329, 0.9991, 0.0565], ["Ga", 0.1671, 0.167, 0.0583], ["Ga", 0.3332, 0.501, 0.0576], ["Ga", 0.4998, 0.8333, 0.0571], ["Ga", 0.5002, 0.3334, 0.0568], ["Ga", 0.6659, 0.6665, 0.0576], ["Ga", 0.8315, 0.9997, 0.057], ["Ga", 0.6656, 0.1678, 0.0566], ["Ga", 0.8318, 0.4974, 0.0557], ["Ga", 0.9992, 0.8319, 0.0578], ["Ga", 0.9991, 0.3334, 0.058], ["N", 0.0, 0.5, 0.0715], ["N", 0.1667, 0.8333, 0.0715], ["N", 0.0, 0.0, 0.0715], ["N", 0.1667, 0.3333, 0.0715], ["N", 0.3333, 0.6667, 0.0715], ["N", 0.3333, 0.1667, 0.0715], ["N", 0.5, 0.5, 0.0715], ["N", 0.6667, 0.8333, 0.0715], ["N", 0.5, 0.0, 0.0715], ["N", 0.6667, 0.3333, 0.0715], ["N", 0.8333, 0.6667, 0.0715], ["N", 0.8333, 0.1667, 0.0715], ["Ga", 0.0, 0.5, 0.1148], ["Ga", 0.1667, 0.8333, 0.1148], ["Ga", 0.0, 0.0, 0.1148], ["Ga", 0.1667, 0.3333, 0.1148], ["Ga", 0.3333, 0.6667, 0.1148], ["Ga", 0.3333, 0.1667, 0.1148], ["Ga", 0.5, 0.5, 0.1148], ["Ga", 0.6667, 0.8333, 0.1148], ["Ga", 0.5, 0.0, 0.1148], ["Ga", 0.6667, 0.3333, 0.1148], ["Ga", 0.8333, 0.6667, 0.1148], ["Ga", 0.8333, 0.1667, 0.1148], ["N", 0.1667, 0.6667, 0.1289], ["N", 0.3333, 1.0, 0.1289], ["N", 0.1667, 0.1667, 0.1289], ["N", 0.3333, 0.5, 0.1289], ["N", 0.5, 0.8333, 0.1289], ["N", 0.5, 0.3333, 0.1289], ["N", 0.6667, 0.6667, 0.1289], ["N", 0.8333, 1.0, 0.1289], ["N", 0.6667, 0.1667, 0.1289], ["N", 0.8333, 0.5, 0.1289], ["N", 0.0, 0.8333, 0.1289], ["N", 1.0, 0.3333, 0.1289], ["Ga", 0.1667, 0.6667, 0.1721], ["Ga", 0.3333, 1.0, 0.1721], ["Ga", 0.1667, 0.1667, 0.1721], ["Ga", 0.3333, 0.5, 0.1721], ["Ga", 0.5, 0.8333, 0.1721], ["Ga", 0.5, 0.3333, 0.1721], ["Ga", 0.6667, 0.6667, 0.1721], ["Ga", 0.8333, 1.0, 0.1721], ["Ga", 0.6667, 0.1667, 0.1721], ["Ga", 0.8333, 0.5, 0.1721], ["Ga", 0.0, 0.8333, 0.1721], ["Ga", 1.0, 0.3333, 0.1721], ["N", 0.0, 0.5, 0.1863], ["N", 0.1667, 0.8333, 0.1863], ["N", 0.0, 0.0, 0.1863], ["N", 0.1667, 0.3333, 0.1863], ["N", 0.3333, 0.6667, 0.1863], ["N", 0.3333, 0.1667, 0.1863], ["N", 0.5, 0.5, 0.1863], ["N", 0.6667, 0.8333, 0.1863], ["N", 0.5, 0.0, 0.1863], ["N", 0.6667, 0.3333, 0.1863], ["N", 0.8333, 0.6667, 0.1863], ["N", 0.8333, 0.1667, 0.1863], ["Ga", 0.0, 0.5, 0.2295], ["Ga", 0.1667, 0.8333, 0.2295], ["Ga", 0.0, 0.0, 0.2295], ["Ga", 0.1667, 0.3333, 0.2295], ["Ga", 0.3333, 0.6667, 0.2295], ["Ga", 0.3333, 0.1667, 0.2295], ["Ga", 0.5, 0.5, 0.2295], ["Ga", 0.6667, 0.8333, 0.2295], ["Ga", 0.5, 0.0, 0.2295], ["Ga", 0.6667, 0.3333, 0.2295], ["Ga", 0.8333, 0.6667, 0.2295], ["Ga", 0.8333, 0.1667, 0.2295], ["N", 0.1667, 0.6667, 0.2437], ["N", 0.3333, 1.0, 0.2437], ["N", 0.1667, 0.1667, 0.2437], ["N", 0.3333, 0.5, 0.2437], ["N", 0.5, 0.8333, 0.2437], ["N", 0.5, 0.3333, 0.2437], ["N", 0.6667, 0.6667, 0.2437], ["N", 0.8333, 1.0, 0.2437], ["N", 0.6667, 0.1667, 0.2437], ["N", 0.8333, 0.5, 0.2437], ["N", 0.0, 0.8333, 0.2437], ["N", 1.0, 0.3333, 0.2437], ["H", 0.3333, 1.0, 0.2662], ["H", 0.1667, 0.1667, 0.2662], ["H", 0.3333, 0.5, 0.2662], ["H", 0.5, 0.8333, 0.2662], ["H", 0.6667, 0.6667, 0.2662], ["H", 0.6667, 0.1667, 0.2662], ["H", 0.8333, 0.5, 0.2662], ["H", 0.0, 0.8333, 0.2662], ["H", 1.0, 0.3333, 0.2662], ["N", 0.9341, 0.6777, 0.8637], ["O", 0.693, 0.0718, 0.7151], ["Al", 0.3295, 0.0122, 0.6747], ["O", 0.1099, 0.0356, 0.7569], ["Al", 0.9776, 0.8221, 0.9464], ["Al", 0.6445, 0.6435, 0.9429], ["Hf", 0.2656, 0.694, 0.8672], ["O", 0.123, 0.628, 0.904], ["O", 0.1977, 0.8459, 0.7529], ["O", 0.4986, 0.0472, 0.6592], ["Al", 0.3387, 0.4919, 0.6737], ["Al", 0.597, 0.8959, 0.8832], ["N", 0.9263, 0.1504, 0.755], ["Al", 0.0362, 0.3397, 0.9375], ["Al", 0.855, 0.0025, 0.6723], ["O", 0.6886, 0.643, 0.9058], ["Al", 0.0894, 0.6725, 0.7407], ["Hf", 0.8629, 0.8051, 0.8787], ["N", 0.4303, 0.9686, 0.7907], ["Al", 0.5912, 0.4955, 0.8814], ["O", 0.8877, 0.3589, 0.7133], ["Hf", 0.3779, 0.4332, 0.7479], ["Al", 0.5053, 0.3441, 0.6766], ["N", 0.4342, 0.3901, 0.9037], ["Al", 0.0927, 0.8413, 0.848], ["Hf", 0.125, 0.2174, 0.7843], ["O", 0.1054, 0.6157, 0.775], ["N", 0.6609, 0.2151, 0.756], ["O", 0.2354, 0.8686, 0.8715], ["Al", 0.5336, 0.6724, 0.8427], ["Al", 0.1788, 0.1562, 0.6781], ["O", 0.0275, 0.9872, 0.9643], ["O", 0.081, 0.5071, 0.8526], ["O", 0.1545, 0.2062, 0.7132], ["O", 0.9946, 0.1767, 0.9186], ["O", 0.1026, 0.7725, 0.959], ["O", 0.9035, 0.1104, 0.8577], ["Al", 0.8097, 0.0164, 0.7823], ["Al", 0.3183, 0.3838, 0.9384], ["O", 0.1823, 0.2516, 0.8696], ["O", 0.6536, 0.9021, 0.7634], ["O", 0.4827, 0.5035, 0.9594], ["Al", 0.5414, 0.939, 0.818], ["O", 0.9874, 0.4895, 0.6589], ["Al", 0.0191, 0.9055, 0.7886], ["O", 0.7071, 0.0473, 0.9041], ["O", 0.8939, 0.3675, 0.8008], ["O", 0.6186, 0.7824, 0.9582], ["N", 0.2294, 0.425, 0.775], ["O", 0.7277, 0.8289, 0.6614], ["N", 0.4081, 0.2829, 0.7722], ["O", 0.8837, 0.9413, 0.7058], ["O", 0.3494, 0.536, 0.7111], ["O", 0.5028, 0.3541, 0.7149], ["O", 0.4564, 0.7892, 0.9076], ["Al", 0.3403, 0.6986, 0.708], ["Al", 0.8144, 0.2171, 0.7368], ["Al", 0.488, 0.8209, 0.9445], ["N", 0.5919, 0.2839, 0.9538], ["Hf", 0.8579, 0.4795, 0.6879], ["O", 0.4084, 0.0785, 0.7289], ["Al", 0.6362, 0.2803, 0.8515], ["O", 0.7263, 0.0652, 0.8103], ["Al", 0.2392, 0.8081, 0.7917], ["O", 0.3428, 0.6454, 0.6625], ["O", 0.1653, 0.3295, 0.9634], ["O", 0.3204, 0.7109, 0.9606], ["O", 0.5731, 0.5359, 0.839], ["O", 0.4608, 0.8779, 0.7014], ["O", 0.2036, 0.3315, 0.6602], ["Al", 0.5187, 0.2525, 0.7437], ["O", 0.6693, 0.8026, 0.8654], ["O", 0.8101, 0.6868, 0.9605], ["Al", 0.0683, 0.1282, 0.8454], ["N", 0.5982, 0.311, 0.814], ["N", 0.1651, 0.9624, 0.6965], ["O", 0.1673, 0.6851, 0.7056], ["O", 0.7, 0.6484, 0.718], ["Al", 0.873, 0.1833, 0.889], ["Hf", 0.1108, 0.4876, 0.8052], ["Al", 0.2934, 0.4101, 0.883], ["N", 0.3488, 0.1822, 0.6618], ["Al", 0.1537, 0.654, 0.9417], ["O", 0.4452, 0.1464, 0.8517], ["N", 0.7986, 0.2766, 0.8592], ["O", 0.9228, 0.6184, 0.726], ["Al", 0.5713, 0.4531, 0.7987], ["N", 0.9009, 0.6949, 0.668], ["O", 0.2757, 0.1916, 0.9406], ["Al", 0.7926, 0.635, 0.7479], ["O", 0.5282, 0.7658, 0.8116], ["O", 0.6879, 0.4122, 0.8793], ["O", 0.2234, 0.8466, 0.6549], ["Hf", 0.9201, 0.4883, 0.8774], ["O", 0.8939, 0.3348, 0.9128], ["O", 0.6704, 0.3685, 0.6631], ["Al", 0.4088, 0.0079, 0.8751], ["N", 0.4839, 0.9105, 0.8566], ["Al", 0.003, 0.0731, 0.7304], ["Al", 0.0777, 0.0819, 0.9287], ["Hf", 0.6805, 0.1768, 0.9345], ["O", 0.2501, 0.6952, 0.8211], ["O", 0.0439, 0.273, 0.8178], ["O", 0.5475, 0.9911, 0.9592], ["Hf", 0.3781, 0.1313, 0.8086], ["O", 0.214, 0.1655, 0.8173], ["O", 0.2194, 0.4397, 0.9159], ["O", 0.0202, 0.9515, 0.8539], ["O", 0.9459, 0.0088, 0.8016], ["Al", 0.2218, 0.994, 0.7343], ["O", 0.7137, 0.4876, 0.7718], ["O", 0.0185, 0.062, 0.6559], ["Hf", 0.5176, 0.9767, 0.7465], ["O", 0.4797, 0.1127, 0.908], ["N", 0.1543, 0.8941, 0.8101], ["O", 0.5321, 0.5767, 0.7741], ["Al", 0.7343, 0.3435, 0.7865], ["O", 0.8401, 0.2126, 0.962], ["O", 0.3994, 0.7418, 0.7489], ["N", 0.9889, 0.9045, 0.9123], ["O", 0.7658, 0.0867, 0.6592], ["O", 0.881, 0.7768, 0.77], ["O", 0.3705, 0.5777, 0.8627], ["Al", 0.4497, 0.2452, 0.9241], ["Al", 0.0906, 0.7814, 0.6827], ["Al", 0.5218, 0.7323, 0.7733], ["O", 0.0456, 0.4926, 0.9595], ["Al", 0.6057, 0.0152, 0.6824], ["O", 0.49, 0.4855, 0.6608], ["Al", 0.8631, 0.2129, 0.8298], ["Al", 0.7955, 0.7567, 0.69]]}, "definitions": "The barrier for holes is the channel's valence edge less the insulator's, and that for electrons is the insulator's conduction edge less the channel's. By our own rule, the glass's valence edge passes over one filled level for every 20 anions, which in oxides usually puts it 0.2 to 0.7 eV under the highest, and with nitrogen can put it further. Its conduction edge passes over up to as many empty levels that are spread over fewer than ten atoms.", "run_times": ["r²SCAN and HSE06 on the channel's crystal (4 atoms): 11 s on 16 vCPUs (Intel Xeon).", "melt, quench and vibrations of the glass with PET-MAD, 6 runs (123 atoms): 2,396 to 3,025 s each on 4 vCPUs (AMD EPYC).", "r²SCAN relaxation of the glass in the DFT code, 6 runs (123 atoms): 190 to 722 s each on 16 vCPUs (Intel Xeon).", "levels of the glass in the DFT code, once with HSE06 and twice with dielectric-dependent PBE0, 6 runs (123 atoms): 408 to 781 s each on 16 vCPUs (Intel Xeon).", "melt and quench of the insulator on the channel with PET-MAD, 10 runs (299 atoms): 729 to 2,832 s each on 16 vCPUs (AMD EPYC, Intel Xeon).", "r²SCAN relaxation of the stack in the DFT code, 10 runs (389 atoms): 439 to 1,139 s each on 16 vCPUs (AMD EPYC, Intel Xeon)."]}